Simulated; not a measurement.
{"formula": "KTl3(SeO3)2", "space_group": "P-3m1", "property": "refractive index and optical absorption", "method": {"name": "r²SCAN by independent particles, moved to HSE06's gap, without excitons, local fields, phonons or spin–orbit coupling", "program": "dft", "known_error": "In our tests on 54 crystals with direct gaps over 1.2 eV, it missed the refractive index measured below the gap by 3% on average, while Abbe numbers were about a quarter too high, and absorption near the edge was often only half the measured."}, "notes": ["The onsets share the error of HSE06's gap. In our tests on 56 compounds of Tl, Pb or Bi, HSE06 without spin–orbit coupling missed the measured gap by 0.5 eV on average, and was usually too wide.", "The remaining notes are on the crystal's structure and ground state.", "The gap in r²SCAN is typically 20 to 30% too narrow, by our tests.", "With spin–orbit coupling a gap in r²SCAN is usually too narrow, so it needn't be nearer the real one than the gap without."], "caution": "Some of these results are doubtful; see the notes after them.", "structure": {"cell": {"a": 6.235, "c": 7.21}, "sites": [["K", "1a", 0, 0, 0], ["Tl", "1b", 0, 0, 0.5], ["Tl", "2d", "1/3", "2/3", 0.1437], ["Se", "2d", "1/3", "2/3", 0.676], ["O", "6i", 0.1922, 0.8078, 0.7794]], "relaxed_in": "r²SCAN", "starting_structure": "a calculated one from the Open Quantum Materials Database"}, "values": {"refractive_index_at_long_wavelengths": 1.98, "electronic_permittivity": 3.92, "refractive_index_at_589_nm": 2.04, "birefringence_at_long_wavelengths": 0.012, "birefringence_at_589_nm": 0.002, "abbe_number": 22, "onset_of_direct_absorption_at_1_per_μm_eV": 4.4, "onset_above_band_gap_eV": 0.14, "onset_of_direct_absorption_at_10_per_μm_eV": 4.45, "direct_absorption_at_589_nm_per_μm": 0, "efficiency_of_an_ideal_solar_cell_0.5_μm_thick_by_direct_absorption_percent": 0.0}, "ground_state": {"method": "r²SCAN", "program": "dft", "energy_above_hull_meV_per_atom": 16, "magnetic_order": "none"}, "notes_on_the_results": {"notes": ["Every transition is moved up by 0.68 eV, which makes the least direct gap 4.40 eV, as in HSE06. The band gap in HSE06 is 4.26 eV, and without phonons nothing is absorbed between the two.", "The transition across r²SCAN's least direct gap, at L, is allowed: its Kane energy 2|p|²/m is 1.25 eV, as a mean over polarisations (1.7 across c and 0.43 along c).", "Up to 11 eV, the mean ε₂, smoothed by 0.1 eV, has peaks of 3.3 at 5.0 eV, 5.5 at 6.0 eV, 5.8 at 7.7 eV and 3.1 at 9.7 eV.", "Spin–orbit coupling, which is left out, narrows the least direct gap by 0.22 eV, and may move the onsets by as much."]}, "run_times": {"this_property": ["HSE06 single point with band energies (12 atoms, 18 k-points, bands at 3 k-points): 15 s on 16 vCPUs (Intel Xeon).", "r²SCAN single point with independent-particle optics (12 atoms, 100 k-points, 105 bands, k·p interpolation between the k-points): 44 s on 4 vCPUs (Intel Xeon).", "r²SCAN single point with independent-particle optics (12 atoms, 100 k-points, 1 k-point for the optics, 25 empty bands): 14 s on 4 vCPUs (Intel Xeon).", "Together these used 7.9 vCPU-minutes."]}}